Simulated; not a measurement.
{"formula": "RbCrSnSe4", "space_group": "Pm", "property": "effective masses", "method": {"name": "r²SCAN+rVV10 without spin–orbit coupling or phonons, as the bare bands' conductivity masses, averaged over each edge's carriers at 300 K", "program": "The DFT code and BoltzTraP2 26.3.1", "known_error": "We have no test on magnets, whose masses depend strongly on the functional."}, "notes": ["A carrier's mass is the harmonic mean over directions.", "The distance to the next band is the least at one k-point, among the states within 0.1 eV of the edge.", "Spin–orbit coupling on its heavy atoms can change the masses markedly.", "The moments are held in their order, which a real crystal may have lost at 300 K. Another order, even of nearly the same energy, can halve or double a heavy mass.", "Values are capped at 50 mₑ. A heavier mass is only rough, and the interpolation's noise can make it far too light.", "The remaining notes are on the crystal's structure and ground state.", "Without a U, the gap in r²SCAN+rVV10 of a compound with moments on an open d shell can be several times too narrow.", "r²SCAN+rVV10 can choose the wrong magnetic order, or give one to a crystal that really has none."], "structure": {"cell": {"a": 6.489, "b": 3.83, "c": 8.451, "beta": 105.84}, "sites": [["Rb", "1a", 0, 0, 0], ["Cr", "1a", 0.1382, 0, 0.506], ["Sn", "1b", 0.6401, 0.5, 0.5052], ["Se", "1a", 0.5225, 0, 0.6903], ["Se", "1a", 0.7537, 0, 0.3193], ["Se", "1b", 0.0511, 0.5, 0.6801], ["Se", "1b", 0.2291, 0.5, 0.3329]], "relaxed_in": "r²SCAN+rVV10", "starting_structure": "a calculated one, made by putting other elements into a structure from the Materials Project or the Crystallography Open Database and relaxing it with the learned potential PET-OMat"}, "values": {"electron_mass_mₑ": 0.58, "electron_masses_by_direction_mₑ": {"along a": 0.33, "along b": 0.52, "normal to the ab plane": 4.5}, "electron_density_of_states_mass_mₑ": 0.84, "effective_density_of_conduction_states_at_300_K_per_cm3": 1.9e+19, "distance_to_the_next_conduction_band_of_its_spin_eV": 1.11, "hole_mass_mₑ": 1.0, "hole_masses_by_direction_mₑ": {"along b": 0.45, "along a": 1.3, "normal to the ab plane": "over 50"}, "hole_density_of_states_mass_mₑ": 3.6, "effective_density_of_valence_states_at_300_K_per_cm3": 1.7e+20, "distance_to_the_next_valence_band_of_its_spin_eV": 0.0}, "ground_state": {"method": "r²SCAN+rVV10", "program": "dft", "energy_above_hull_meV_per_atom": 0, "magnetic_order": "antiferromagnetic"}, "notes_on_the_results": {"notes": ["Holes: 0.45 mₑ along b, 1.32 along a and over 76 normal to the ab plane, with a harmonic mean of 1.01. Their density-of-states mass, with all bands and valleys, is 3.64 mₑ. At the edge's own wavevector, the next band of its spin lies 0.06 eV lower. Among the states within 0.1 eV of the edge, that vertical distance falls to zero.", "The magnetic cell is twice as large as the crystal's primitive cell. That folds the bands, so the next band can be the same one, brought from another wavevector."]}, "run_times": {"this_property": ["r²SCAN+rVV10 single point with band energies, 6 runs (14 atoms, 100 k-points, spin-polarised): from 21 s (bands at 44 k-points) to 2.0 min (bands at 255 k-points) on 16 vCPUs, summing to 7.6 min.", "BoltzTraP2, band interpolation and Boltzmann transport (14 atoms, 14 bands, 811 irreducible k-points): 27 s on 4 vCPUs (Intel Xeon).", "Together these used 2.1 vCPU-hours."]}}